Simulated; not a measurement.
{"formula": "Nd3Sb5O12", "space_group": "I-43m", "property": "elastic stiffness", "method": {"name": "r²SCAN, from the stresses under strains of about 1% with the atoms relaxed, at 0 K", "program": "our DFT code", "known_error": "In our tests of r²SCAN on semiconductors and insulators without moments, the bulk modulus was typically 6% from the measured one (167 crystals), and the shear modulus 4%, mostly too high (57)."}, "notes": ["The constants are the independent ones, in Voigt's notation.", "The first three moduli are a polycrystal's, as Hill's means of Reuss's and Voigt's bounds, and they give the sound speeds and the Debye temperature. The hydrostatic bulk modulus is a single crystal's, in the limit of zero pressure. The minimum conductivity is Cahill's estimate of what vibrations alone would carry in the same solid fully disordered, at high temperature, and isn't the crystal's.", "An elastically stable crystal can still have unstable vibrations.", "With 4f held in the core, any softening from those electrons' order or their response to a strain is left out. In our tests on 19 such crystals of trivalent lanthanides, eight of them elements, the bulk modulus was typically 4% from the measured one.", "The values leave out spin–orbit coupling.", "The remaining notes are on the crystal's structure and ground state.", "Nd is calculated as trivalent, with its 4f electrons held in the core, so their moment and levels are left out. Its PAW file is pslibrary's, regenerated with an added f projector that was set by agreement with VASP.", "The gap in r²SCAN is usually too narrow, but the 4f levels that are left out, above all Pr's and Tb's, can really lie inside a wide gap, and make the real one narrower still.", "The ground state's values with spin–orbit coupling are our DFT code's without it, plus the changes that VASP finds in r²SCAN, since our DFT code can't add it with our PAW files that hold 4f electrons in the core."], "values": {"bulk_modulus_GPa": 63.8, "shear_modulus_GPa": 42.3, "young_modulus_GPa": 104, "poisson_ratio": 0.23, "elastically_stable": true, "elastic_constants_GPa": {"C11": 127, "C12": 32.0, "C44": 39.1}, "density_g_per_cm3": 6.08, "hydrostatic_bulk_modulus_GPa": 63.8, "bulk_modulus_bounds_GPa": [63.8, 63.8], "shear_modulus_bounds_GPa": [42.2, 42.5], "universal_anisotropy_index": 0.04, "bulk_over_shear_modulus": 1.51, "young_moduli_along_x_y_z_GPa": [114, 114, 114], "linear_compressibilities_along_x_y_z_per_TPa": [5.23, 5.23, 5.23], "longitudinal_sound_speed_km_per_s": 4.45, "transverse_sound_speed_km_per_s": 2.64, "mean_sound_speed_km_per_s": 2.92, "debye_temperature_K": 339, "minimum_lattice_thermal_conductivity_W_per_m_K": 0.82}, "structure": {"cell": {"a": 11.048}, "sites": [["Nd", "12d", 0.25, 0.5, 0], ["Sb", "8c", 0.2465, 0.2465, 0.2465], ["Sb", "12e", 0.2803, 0, 0], ["O", "24g", 0.0977, 0.0977, 0.391], ["O", "24g", 0.1383, 0.1383, 0.6658]], "relaxed_in": "r²SCAN", "starting_structure": "a calculated one from the Materials Project"}, "ground_state": {"method": "r²SCAN", "program": "our DFT code", "energy_above_hull_meV_per_atom": 0, "magnetic_order_without_4f_moments": "none"}, "run_times": {"this_property": ["Our DFT code, r²SCAN relaxation in a fixed cell for the elastic constants, 3 runs (40 atoms, 3×3×3 k-mesh): from 17 s (3 steps) to 60 s (6 steps) on 16 vCPUs (AMD EPYC), summing to 2.2 min."]}}